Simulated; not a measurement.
{"formula": "MoTe2", "space_group": "R3m", "property": "lattice thermal conductivity", "of": {"temperature_K": 300}, "method": {"name": "the phonons' Boltzmann equation with three-phonon, four-phonon and isotope scattering, and wave-like tunnelling between branches, on forces from r²SCAN+rVV10", "program": "The DFT code, phono3py 4.13 and FourPhonon 1.3, with our own scripts for the force constants", "known_error": "In our test of r²SCAN+rVV10 near 300 K on 14 crystals of layers or chains, and none of molecules, it was typically a factor of 1.4 from the measured value, and mostly too high."}, "notes": ["The conductivity is a mean over directions, for the perfect lattice as it is at 0 K, whether or not that survives to this temperature.", "The force constants were fitted to the forces in 128 randomly displaced supercells, with Born charges found by perturbation theory with r²SCAN.", "Across weak bonds the value is the least sure: in three layered crystals, other random supercells moved it by 11 to 24%, and the ratio of the best direction to the worst by up to 37%.", "The strongest bonds set the cubic forces' share, which says little of a loosely held atom.", "The carriers' medians are weighted by the heat that each mode carries, and that of the free path needn't be the product of the other two. These medians follow whichever modes still carry the heat, so more scattering can raise them.", "The carriers' speed along a direction is only its part that way, and the figures that name no direction are of the mean.", "Branches are counted from the lowest at each wavevector.", "The phonons' mesh has 4,761 wavevectors, and a listed mode's share of the heat is that of all its equivalent wavevectors together. The modes nearest Γ also stand for the longer waves that the mesh misses, so their shares, and those of the lowest frequencies, depend on the mesh.", "The grains' walls are taken to scatter every phonon. The values by axis within one grain have the bulk crystal's tunnelling.", "An element's sites are numbered in the order in which the structure lists them.", "Wavevectors q are in the reciprocal axes of the conventional cell.", "The values leave out spin–orbit coupling.", "The remaining notes are on the crystal's structure and ground state.", "Without spin–orbit coupling, a narrow gap in r²SCAN+rVV10 of a compound of Sb, Te, Hg or Tl can be too wide as well as too narrow."], "structure": {"cell": {"a": 3.546, "c": 21.336}, "sites": [["Mo", "3a", 0, 0, 0], ["Te", "3a", 0, 0, 0.2494], ["Te", "3a", 0, 0, 0.4174]], "relaxed_in": "r²SCAN+rVV10", "starting_structure": "a calculated one from the Alexandria database"}, "values": {"conductivity_W_per_m_K": 18, "conductivity_by_axis_W_per_m_K": {"a": 26, "b": 26, "c": 2.0}, "isotopically_pure_conductivity_W_per_m_K": 19, "conductivity_in_100_nm_grains_W_per_m_K": 8.7, "conductivity_by_axis_within_one_100_nm_grain_W_per_m_K": {"a": 13, "b": 13, "c": 0.8}, "frequency_below_which_heat_is_carried_in_100_nm_grains_cm-1": {"50%": 65, "90%": 103}, "percent_of_heat_by_the_lowest_three_branches_in_100_nm_grains": 93, "lattice_thermal_diffusivity_mm2_per_s": 12, "isochoric_heat_capacity_MJ_per_m3_K": 1.52, "heat_carriers": {"median_free_path_nm": 94, "median_speed_km_per_s": 2.3, "median_lifetime_ps": 35, "percent_of_heat_capacity_that_carries_half_the_heat": 3.6}, "heat_carriers_along_the_best_direction": {"median_speed_km_per_s": 2.0, "median_lifetime_ps": 34, "percent_of_heat_capacity_that_carries_half_the_heat": 2.3}, "heat_carriers_along_the_worst_direction": {"median_speed_km_per_s": 0.88, "median_lifetime_ps": 110, "percent_of_heat_capacity_that_carries_half_the_heat": 0.2}, "frequency_below_which_heat_is_carried_cm-1": {"50%": 52, "90%": 92}, "percent_of_heat_by_frequency_cm-1": {"0 to 20": 9, "20 to 40": 25, "40 to 60": 27, "60 to 80": 22, "80 to 100": 10, "100 to 120": 3, "over 120": 4}, "percent_of_heat_by_branch": {"1": 28, "2": 32, "3": 35, "4": 1, "5": 1, "6": 0, "7 to 9": 1}, "modes_that_carry_the_most_heat": [{"branch": 3, "at": "q = (1/23, 0, 0)", "equivalent_wavevectors": 6, "frequency_cm-1": 20, "speed_km_per_s": 4.1, "lifetime_ps": 210, "percent_of_heat": 2.5}, {"branch": 3, "at": "q = (1/23, 1/23, 1/3)", "equivalent_wavevectors": 12, "frequency_cm-1": 34, "speed_km_per_s": 3.8, "lifetime_ps": 120, "percent_of_heat": 2.0}, {"branch": 3, "at": "q = (0, 1/23, 1/3)", "equivalent_wavevectors": 6, "frequency_cm-1": 21, "speed_km_per_s": 3.7, "lifetime_ps": 200, "percent_of_heat": 1.9}, {"branch": 2, "at": "q = (1/23, 0, 0)", "equivalent_wavevectors": 6, "frequency_cm-1": 12, "speed_km_per_s": 2.5, "lifetime_ps": 360, "percent_of_heat": 1.6}, {"branch": 3, "at": "q = (1/23, 1/23, 0)", "equivalent_wavevectors": 6, "frequency_cm-1": 33, "speed_km_per_s": 3.9, "lifetime_ps": 160, "percent_of_heat": 1.4}, {"branch": 3, "at": "q = (1/23, 0, 1/3)", "equivalent_wavevectors": 6, "frequency_cm-1": 22, "speed_km_per_s": 3.8, "lifetime_ps": 130, "percent_of_heat": 1.3}, {"branch": 2, "at": "q = (1/23, 0, 1/3)", "equivalent_wavevectors": 6, "frequency_cm-1": 13, "speed_km_per_s": 2.1, "lifetime_ps": 270, "percent_of_heat": 0.9}, {"branch": 3, "at": "q = (1/23, 1/23, 2/3)", "equivalent_wavevectors": 12, "frequency_cm-1": 37, "speed_km_per_s": 3.4, "lifetime_ps": 73, "percent_of_heat": 0.9}], "heat_capacity_weighted_anharmonic_linewidth_percent_of_frequency": 0.41, "cubic_forces_at_classical_thermal_displacements_percent_of_harmonic": 14, "four_phonon_percent_of_heat_carrying_phonons_scattering": 3, "tunnelling_percent_of_conductivity": 0}, "measured": ["Measured on MoTe2 (P63/mmc): thermal conductivity 2.5 W/(m K) (single crystal, along c, 300 K, TDTR).", "Measured on MoTe2 (P63/mmc): thermal conductivity 19 W/(m K) (single crystal, in the basal plane, 300 K, beam-offset TDTR)."], "ground_state": {"method": "r²SCAN+rVV10", "program": "dft", "energy_above_hull_meV_per_atom": 0, "magnetic_order": "none"}, "notes_on_the_results": {"notes": ["The conductivity would be 4% higher without four-phonon scattering, and 15% lower in the relaxation-time approximation.", "Our own correction for the longest sound waves, which phono3py's mesh samples poorly, gives 5% of the conductivity.", "By the fitted force constants, the lowest optical mode at Γ is 120 cm⁻¹, moving the atoms mostly perpendicular to c, with 100% of its kinetic energy on Te (50% on Te2 and 50% on Te1); and the lowest mode of the waves that double the cell, at q = (0, 0, 3/2), is 21 cm⁻¹, moving the atoms mostly perpendicular to c, with 73% of its kinetic energy on Te (36% on Te1 and 36% on Te2) and 27% on Mo. Under 40 cm⁻¹ the fit can be off by tens of cm⁻¹, and can hide a weak instability.", "A separate calculation of its harmonic spectrum, by frozen waves, found no imaginary mode at its own wavevectors."]}, "run_times": {"this_property": ["Drawing of randomly displaced supercells: 1 s on 4 vCPUs (AMD EPYC).", "r²SCAN+rVV10 single point, 74 runs: from 10 s (21 atoms, 2×2×2 k-mesh) to 33 s (24 atoms, 12 k-points) on 4 vCPUs (AMD EPYC), summing to 25 min.", "r²SCAN+rVV10 single point, 58 runs: from 8 s (30 atoms, 2×2×2 k-mesh) to 32 s (30 atoms, 3×3×3 k-mesh) on 16 vCPUs, summing to 13 min.", "r²SCAN DFPT permittivity and Born charges with their ground state (3 atoms, 338 k-points, further k-points of its own for the field's response): 20 s on 4 vCPUs (AMD EPYC).", "phono3py and FourPhonon, phonon Boltzmann transport with three-phonon scattering and randomly sampled four-phonon processes, after a fit of force constants to given forces (3 atoms, 4,761 three-phonon q-points): 3.8 min on 16 vCPUs (AMD EPYC).", "Together these used 6.2 vCPU-hours."]}}